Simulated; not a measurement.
{"formula": "Sr2Au5Ga4", "space_group": "Fmmm", "property": "electric field gradients and quadrupole couplings", "method": {"name": "r²SCAN", "program": "dft", "known_error": "These runs use's own PAW data, which differ from the ground state's."}, "notes": ["The gradients are for atoms at rest. Vzz is the tensor's principal value of largest size. A coupling is the size of eQVzz/h, for the isotope's tabulated quadrupole moment Q (Stone, IAEA, INDC(NDS)-0833, 2021). A site's number counts its element's sites in the structure's order.", "Spin–orbit coupling is left out, which can move the gradients at and beside Au. In our tests it moved some heavy elements' by next to nothing, and Bi's in Bi₂Se₃ by over half."], "caution": "Some of these results are doubtful; see the notes after them.", "values": {"sites": {"Sr": {"Vzz_1e21_V_per_m2": 2.92, "asymmetry": 0.78, "isotope": "87Sr", "quadrupole_coupling_size_MHz": 21.5, "highest_NQR_line_MHz": 3.41}, "Au1": {"Vzz_1e21_V_per_m2": -13.6, "asymmetry": 0.77, "Vzz_axis": "along c", "isotope": "197Au", "quadrupole_coupling_size_MHz": 179, "highest_NQR_line_MHz": 98.2}, "Au2": {"Vzz_1e21_V_per_m2": -7.83, "asymmetry": 0.71, "Vzz_axis": "at 48° to its shortest bond (to Ga)", "isotope": "197Au", "quadrupole_coupling_size_MHz": 104, "highest_NQR_line_MHz": 56.0}, "Au3": {"Vzz_1e21_V_per_m2": 10.0, "asymmetry": 0.52, "Vzz_axis": "along b", "isotope": "197Au", "quadrupole_coupling_size_MHz": 133, "highest_NQR_line_MHz": 69.3}, "Ga": {"Vzz_1e21_V_per_m2": -6.49, "asymmetry": 0.8, "isotope": "69Ga", "quadrupole_coupling_size_MHz": 26.8, "highest_NQR_line_MHz": 14.8}}}, "structure": {"cell": {"a": 6.116, "b": 10.245, "c": 15.305}, "sites": [["Sr", "8i", 0, 0, 0.3625], ["Au", "4a", 0, 0, 0], ["Au", "8e", 0.25, 0.25, 0], ["Au", "8f", 0.25, 0.25, 0.25], ["Ga", "16m", 0, 0.1552, 0.1303]], "relaxed_in": "r²SCAN", "starting_structure": "a guess, made by putting other elements into a known structure and scaling its cell"}, "ground_state": {"method": "r²SCAN", "program": "dft", "energy_above_hull_meV_per_atom": 89, "magnetic_order": "none"}, "notes_on_the_results": {"notes": ["At Au1, a coarser mesh of k-points changes the gradient by 7%.", "At Au3, a coarser mesh of k-points changes the gradient by 13%.", "By Löwdin's projections in the DFT code, Au1's d orbitals hold 9.60 electrons, and dxy + dx²−y² − (dxz + dyz)/2 − dz² is +0.08, with z along the axis of Vzz; Au2's d orbitals hold 9.64 electrons, and dxy + dx²−y² − (dxz + dyz)/2 − dz² is +0.04, with z along the axis of Vzz; Au3's d orbitals hold 9.60 electrons, and dxy + dx²−y² − (dxz + dyz)/2 − dz² is −0.03, with z along the axis of Vzz. These counts move charge from anions to cations, so they compare only between sites with like neighbours, and to about 0.03 electron. A positive imbalance makes Vzz more positive, but uneven p orbitals, which aren't counted, often outweigh it.", "The gradient at Au1, Au2 and Au3 is less sure than the known error says. Those of linear gold(I) were 11 to 38% too small, and those of square-planar gold(III) up to 1.9 mm/s off, most of all where the measured one is near zero.", "At Sr and Ga, a coarser mesh of k-points may change the gradient by up to a quarter, or by 0.04 × 10²¹ V/m² where it is small.", "Where the asymmetry is near 1, Vzz's sign and axis say little."]}, "run_times": {"this_property": ["r²SCAN single point with electric field gradients (11 atoms, 1,024 k-points): 52 s on 4 vCPUs (Intel Xeon).", "r²SCAN single point with electric field gradients on a coarser k-mesh as a check (11 atoms, 384 k-points): 34 s on 4 vCPUs (Intel Xeon).", "r²SCAN single point (11 atoms, 384 k-points): 80 s on 4 vCPUs (Intel Xeon).", "Together these used 11 vCPU-minutes."]}}